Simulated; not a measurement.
{"formula": "Bi3AmS6", "space_group": "P2_1/m", "property": "Bader charges", "method": {"name": "r²SCAN+rVV10, with Bader's analysis of the density", "program": "our DFT code", "known_error": "In our tests on over 100 crystals, our DFT code's and VASP's mean charges of an element differed by 0.01 e in the median, and by about 0.3 e at most, in perchlorates, where our DFT code's match a calculation with all the electrons."}, "notes": ["Sites are numbered by element in the order of the structure's list, and are given only where an element's atoms differ by 0.05 e or more.", "A Bader charge is not an oxidation state: in a salt it's usually smaller, and in an alloy it also counts how the atoms share the space.", "Our own script averages the atoms' charges, and gives any maximum of the density on a bond between two like atoms of a non-metal or metalloid to those atoms.", "Electrons between the atoms, as in an electride, count as an atom's unless the density has a maximum there.", "The values leave out spin–orbit coupling.", "The remaining notes are on the crystal's structure and ground state.", "Nearly all the compounds of Am from which the hull is built are copies of like elements' compounds, so a missing competing phase is likelier than usual.", "A partly filled 5f shell has several states in r²SCAN, and a calculation can end in one that is up to 0.1 eV per atom above the lowest, with another gap and another ranking of the magnetic orders. In our tests against measurement, r²SCAN bound trivalent americium too weakly, by about 0.8 eV for each Am atom, and tetravalent by 0.4. So it can make americium divalent where it really isn't.", "The ground state's moments on americium are the spins alone, without the orbital moments that spin–orbit coupling brings. In trivalent americium, the usual kind, the orbital moment cancels the spin, so americium may really have no moment.", "r²SCAN puts the filled 5f levels of americium too high and the empty ones too low, which can close a gap, and then makes its magnetic order unreliable.", "r²SCAN+rVV10 can give a metal moments that are too large, or that the real one lacks, and can choose the wrong order."], "caution": "The crystal's structure or ground state is in some doubt; see the notes after the results.", "values": {"mean_charges_e": {"Bi": 1.37, "Am": 1.78, "S": -0.98}, "charges_of_unlike_sites_e": {"S1": -0.87, "S2": -0.93, "S3": -1.09, "S4": -1.05, "S5": -0.94, "S6": -1.02}, "mean_basin_volumes_Å3": {"Bi": 22.5, "Am": 19.9, "S": 27.6}}, "structure": {"cell": {"a": 11.427, "b": 3.981, "c": 11.587, "beta": 106.1}, "sites": [["Bi", "2e", 0.0706, 0.25, 0.1652], ["Bi", "2e", 0.3464, 0.25, 0.9102], ["Bi", "2e", 0.8104, 0.25, 0.5172], ["Am", "2e", 0.4623, 0.25, 0.3133], ["S", "2e", 0.0282, 0.25, 0.3819], ["S", "2e", 0.091, 0.25, 0.9133], ["S", "2e", 0.3914, 0.25, 0.5356], ["S", "2e", 0.5727, 0.25, 0.8871], ["S", "2e", 0.6929, 0.25, 0.2476], ["S", "2e", 0.7399, 0.25, 0.7159]], "relaxed_in": "r²SCAN+rVV10", "starting_structure": "a guess, made by putting other elements into another crystal's structure, with its cell estimated from like compounds, by learned potentials and a fit to DFT's volumes"}, "ground_state": {"method": "r²SCAN+rVV10", "program": "our DFT code", "energy_above_hull_meV_per_atom": 34, "magnetic_order": "ferromagnetic", "kind_of_order_is_decided_in_this_method": false}, "notes_on_the_results": {"notes": ["The remaining notes are on the crystal's structure and ground state.", "The magnetic order is undecided, since the lowest states are too close to rank with confidence."]}, "run_times": {"this_property": ["Our DFT code, r²SCAN+rVV10 single point with Bader charges (20 atoms, 200 k-points, spin-polarised): 5.9 min on 16 vCPUs (Intel Xeon)."]}}